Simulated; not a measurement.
{"formula": "LaMn2Al9", "space_group": "P6/mmm", "property": "magnetic ground state among collinear orders", "method": {"name": "r²SCAN", "program": "dft", "known_error": "On metals of V to Ni other than oxides and halides in our tests, it told rightly whether a magnet has a net moment or is an antiferromagnet in 82 of 96, made strong magnets' net moments 14% too large on average, and gave moments to 13 of 22 that have no magnetic order. Its competing phases and elements may have used any of our builds. Put on one zero, their energies agreed within 0.13 meV per atom in nine of ten, but about one magnetic run in fifty ended in another state."}, "notes": ["The moments are spins alone, and a site's is that within a sphere whose radius is about 0.4 of its atom's shortest bond.", "Plain r²SCAN's moments in the antiferromagnetic metals that we tested were about right where the measured ones are large, but 1 to 2 μB too high where those are about 2 μB or less. Plain r²SCAN also gives moments, small or large, to many metals that have no magnetic order."], "caution": "Some of these results are doubtful; see the notes after them.", "structure": {"cell": {"a": 8.023, "c": 3.846}, "sites": [["La", "1a", 0, 0, 0], ["Mn", "2c", "1/3", "2/3", 0], ["Al", "3f", 0.5, 0, 0], ["Al", "6m", 0.2109, 0.4218, 0.5]], "relaxed_in": "r²SCAN", "starting_structure": "a calculated one from the Alexandria database"}, "values": {"magnetic_order": "antiferromagnetic", "kind_of_order_is_decided_in_this_method": true, "net_moment_μB_per_formula_unit": 0.0, "site_moments_μB": {"Mn": [1.71, -1.71]}, "list_of_orders": [{"order": "the ground state's order (spins opposed in none of the Mn–Mn pairs at 3.86 Å and all at 4.62 Å)", "energy_meV_per_magnetic_atom": -11.1}, {"order": "parallel spins", "energy_meV_per_magnetic_atom": 0}, {"order": "spins opposed in none of the Mn–Mn pairs at 3.86 Å and 2/3 at 4.62 Å", "energy_meV_per_magnetic_atom": 14.0}, {"order": "spins opposed in none of the Mn–Mn pairs at 3.86 Å and 1/3 at 4.62 Å", "energy_meV_per_magnetic_atom": 19.7}, {"order": "spins opposed in all of the Mn–Mn pairs at 3.86 Å and all at 4.62 Å", "energy_meV_per_magnetic_atom": 123}]}, "ground_state": {"method": "r²SCAN", "program": "dft", "energy_above_hull_meV_per_atom": 79}, "notes_on_the_results": {"notes": ["By their coarse meshes of k-points, the list's energies can be several meV off.", "Spins are parallel out to 3.85 Å, and opposed in all of the Mn–Mn pairs at 4.63 Å and in all at 6.02 Å. The spins form alternating (100) layers, 2.3 to 4.6 Å apart.", "This is the lowest state found from 14 collinear starts. The list's distances and energies, per Mn, are from rougher runs with fewer k-points, on the structure relaxed from parallel spins. With the two compared states relaxed and with the full k-points, this state lies 6.3 meV per Mn below parallel spins. The list leaves out further states, from +142 up."]}}